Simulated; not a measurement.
{"formula": "Na2HfSi2O7", "space_group": "P-1", "property": "Bader charges", "method": {"name": "r²SCAN, with Bader's analysis of the density", "program": "our DFT code", "known_error": "In our tests on over 100 crystals, our DFT code's and VASP's mean charges of an element differed by 0.01 e in the median, and by about 0.3 e at most, in perchlorates, where our DFT code's match a calculation with all the electrons."}, "notes": ["Sites are numbered by element in the order of the structure's list, and are given only where an element's atoms differ by 0.05 e or more.", "A Bader charge is not an oxidation state: in a salt it's usually smaller, and in an alloy it also counts how the atoms share the space.", "Our own script averages the atoms' charges, and gives any maximum of the density on a bond between two like atoms of a non-metal or metalloid to those atoms.", "The values leave out spin–orbit coupling.", "The remaining notes are on the crystal's structure and ground state.", "The gap in r²SCAN is typically 20 to 30% too narrow, by our tests."], "structure": {"cell": {"a": 5.43, "b": 6.558, "c": 8.839, "alpha": 70.98, "beta": 87.72, "gamma": 86.04}, "sites": [["Na", "2i", 0.2399, 0.3875, 0.1057], ["Na", "2i", 0.2604, 0.1539, 0.5072], ["Hf", "2i", 0.2783, 0.7925, 0.2725], ["Si", "2i", 0.1867, 0.5606, 0.6643], ["Si", "2i", 0.2737, 0.8516, 0.8549], ["O", "2i", 0.0363, 0.0092, 0.7863], ["O", "2i", 0.0978, 0.5062, 0.326], ["O", "2i", 0.2196, 0.6139, 0.8348], ["O", "2i", 0.2167, 0.7804, 0.5138], ["O", "2i", 0.3218, 0.7849, 0.0438], ["O", "2i", 0.3879, 0.3713, 0.6627], ["O", "2i", 0.4738, 0.0701, 0.2463]], "relaxed_in": "r²SCAN", "starting_structure": "a calculated one from the Materials Cloud three-dimensional crystals database, as copied in the data set Massive Atomic Diversity"}, "values": {"mean_charges_e": {"Na": 0.89, "Hf": 2.81, "Si": 3.32, "O": -1.6}, "charges_of_unlike_sites_e": {"O1": -1.58, "O2": -1.59, "O3": -1.71, "O4": -1.6, "O5": -1.58, "O6": -1.57, "O7": -1.6}, "mean_basin_volumes_Å3": {"Na": 8.7, "Hf": 9.9, "Si": 2.8, "O": 16.4}}, "ground_state": {"method": "r²SCAN", "program": "our DFT code", "energy_above_hull_meV_per_atom": 0, "magnetic_order": "none"}, "run_times": {"this_property": ["Our DFT code, r²SCAN single point with Bader charges (24 atoms, 144 k-points): 19 s on 16 vCPUs (AMD EPYC)."]}}